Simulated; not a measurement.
{"formula": "Cs3RbCd2Ge2", "space_group": "Pm", "property": "relaxed structure and formation energy", "method": {"name": "r²SCAN", "program": "dft", "known_error": "On alloys and other crystals with few anions or none in our tests, it missed measured formation enthalpies by 0.05 eV per atom and volumes by 1.5% on average. Its competing phases and elements may have used any of our builds. Put on one zero, their energies agreed within 0.13 meV per atom in nine of ten, but about one magnetic run in fifty ended in another state."}, "notes": ["A learned potential took the relaxation's first steps, and DFT finished it. No distortion of lower symmetry was looked for, except any that an order of spins or orbitals brings, so the crystal may be unstable against one.", "The hull is built from a list of measured and predicted phases of these elements, in the same method. Most of those were relaxed by a learned potential and then loosely by DFT, which in a few left the potential's cell as it was.", "A label such as Cs1 counts that element's sites, in the structure's order.", "The formation energy is relative to bcc Cs, bcc Rb, hcp Cd and diamond Ge.", "Our list of phases has no other structure of this formula, so none was compared."], "caution": "Some of these results are doubtful; see the notes after them.", "structure": {"cell": {"a": 7.035, "b": 6.692, "c": 7.259, "beta": 107.99}, "sites": [["Cs", "1a", 0, 0, 0], ["Cs", "1a", 0.3443, 0, 0.6709], ["Cs", "1b", 0.0725, 0.5, 0.3747], ["Rb", "1b", 0.7323, 0.5, 0.7047], ["Cd", "2c", 0.5375, 0.2493, 0.1922], ["Ge", "1a", 0.7715, 0, 0.4325], ["Ge", "1b", 0.3167, 0.5, 0.9421]], "relaxed_in": "r²SCAN", "before_relaxation": {"source": "a calculated one from the Open Quantum Materials Database", "space_group": "Pm", "cell": {"a": 7.174, "b": 6.861, "c": 7.195, "beta": 107.65}, "sites": [["Cs", "1a", 0, 0, 0], ["Cs", "1a", 0.3429, 0, 0.6646], ["Cs", "1b", 0.0541, 0.5, 0.3745], ["Rb", "1b", 0.7105, 0.5, 0.7102], ["Cd", "2c", 0.5284, 0.2498, 0.191], ["Ge", "1a", 0.7667, 0, 0.4272], ["Ge", "1b", 0.3006, 0.5, 0.9445]]}}, "values": {"formation_energy_eV_per_atom": -0.199, "energy_above_hull_meV_per_atom": 3, "cohesive_energy_eV_per_atom": 1.79, "band_gap_eV": 0.44, "gap_is_direct": true, "least_direct_gap_eV": 0.44, "density_g_per_cm3": 4.36, "volume_Å3_per_atom": 40.63, "magnetic_order": "none", "dimensions_of_bonding": 3, "is_polar": true, "nearest_neighbours_Å": {"Cd–Ge": 2.6, "Rb–Ge": 3.83, "Cs–Ge": 3.86, "Cs–Rb": 3.87, "Cs–Cs": 3.89}, "neighbours": {"Cs1": "5 Cs at 3.89 to 4.72 Å, 4 Ge (1 at 3.93, 1 at 3.94 and 2 at 4.11 Å), 4 Cd (2 at 3.97 and 2 at 4.26 Å) and 2 Rb at 4.10 Å", "Cs2": "4 Ge (1 at 3.86, 1 at 3.90 and 2 at 3.92 Å), 5 Cs at 3.89 to 4.72 Å, 4 Cd (2 at 3.97 and 2 at 4.43 Å) and 2 Rb at 4.28 Å", "Cs3": "3 Rb (1 at 3.87, 1 at 4.52 and 1 at 4.71 Å), 4 Ge (1 at 3.94, 1 at 4.02 and 2 at 4.05 Å), 4 Cd (2 at 3.96 and 2 at 4.24 Å) and 4 Cs (2 at 4.12 and 2 at 4.24 Å)", "Rb": "4 Ge (1 at 3.83 and 3 at 3.94 Å), 7 Cs at 3.87 to 4.71 Å and 4 Cd (2 at 3.92 and 2 at 4.50 Å)", "Cd": "2 Ge at 2.60 Å (177° apart), 2 Cd at 3.34 and 3.36 Å, 2 Rb at 3.92 and 4.50 Å and 6 Cs at 3.96 to 4.43 Å", "Ge1 and Ge2": "2 Cd at 2.60 Å (80° apart), 6 Cs at 3.86 to 4.11 Å and 2 Rb at 3.83 to 3.94 Å"}, "lowest_mixture_of_other_formulas": [{"formula": "Cs2CdGe", "space_group": "Cmcm", "share_of_atoms": 0.75, "formation_energy_eV_per_atom": -0.206, "structure_is_by_analogy": true}, {"formula": "Rb2CdGe", "space_group": "Cmcm", "share_of_atoms": 0.25, "formation_energy_eV_per_atom": -0.189, "structure_is_from": "Alexandria"}], "energy_above_that_mixture_meV_per_atom": 3}, "notes_on_the_results": {"notes": ["With a gap as narrow as this crystal's, r²SCAN can put the wrong valley lowest, as it does in Ge.", "The relaxed crystal is itself among the listed phases, one from OQMD.", "No moments survive from a start with parallel spins.", "The band gap is direct, at Γ.", "In r²SCAN, a gap as narrow as this crystal's is often half the real one, or less."]}, "run_times": {"relaxation_and_ground_state": ["The learned potential PET-MAD, first guess at the structure, which DFT may not use (8 atoms): 8 s on 4 vCPUs (AMD EPYC).", "r²SCAN single point, 2 runs (8 atoms): 30 s (30 k-points, spin-polarised) and 51 s (192 k-points) on 4 vCPUs (Intel Xeon).", "r²SCAN relaxation, 2 runs (8 atoms): 14 s (120 k-points, 2 steps) and 23 s (64 k-points, 7 steps) on 16 vCPUs (Intel Xeon).", "r²SCAN single point with band energies (8 atoms, 72 k-points, bands at 133 k-points): 25 s on 16 vCPUs (Intel Xeon).", "r²SCAN single point with band energies (8 atoms, 72 k-points, bands at 5 k-points): 44 s on 4 vCPUs (Intel Xeon).", "Together these used 25 vCPU-minutes."]}}